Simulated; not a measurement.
{"title": "Br• breaking the last Ge–Ge back bond of (*Ge)GeBr₃, on Ge(111), with one H on each top Ge atom (after 2 HBr)", "sort": "a radical's attack on the last back bond", "process": "chemical etching, by neutral molecules or atoms in a vacuum, with no ions, light or solvent", "equation": "(*Ge)GeBr₃ + Br(g) → *Ge• + GeBr₄(g)", "notation": "A star marks an atom that is bound to the rest of the solid, a dot a dangling bond, and (g) one molecule or atom in the gas.", "surface": "Ge(111), with one H on each top Ge atom. On the reacting Ge atom, Br took the place of H. The surface had already been through (*Ge)₃GeBr + HBr(g) → (*Ge)₂GeBr₂ + *GeH. Then came (*Ge)₂GeBr₂ + HBr(g) → (*Ge)GeBr₃ + *GeH. Each earlier step gave the lowest such product that a search found, whatever its barrier.", "molecules": ["Br, bromine atom"], "series": [{"series": "A radical breaks one of a surface atom's bonds (the etchant: Br; the atom's end groups: Br₃; the atom's bonds to the solid: 1; the atom that the radical attacks: the reacting one; the earlier steps: 2 × HBr; the kind of bond: one to the solid)", "what_changes": "the surface and its site", "here": "Ge(111), with one H on each top Ge atom; site 1; (*Ge)GeBr₃; bond to *Ge (a back bond)"}, {"series": "A radical breaks one of a surface atom's bonds (the etchant: Br; the surface: Ge(111), with one H on each top Ge atom; the site: 1; the atom's end groups at first: Br; the atom that the radical attacks: the reacting one; the kind of bond: one to the solid; the earlier steps' gas: HBr)", "what_changes": "the number of earlier steps on that atom", "here": "2, (*Ge)GeBr₃, bond to *Ge (a back bond)"}, {"series": "A radical breaks one of a surface atom's bonds (the etchant: X; the surface: Ge(111), with one H on each top Ge atom; the site: 1; the bond: to *Ge (a back bond); the atom's end groups: X₃; the atom's bonds to the solid: 1; the atom that the radical attacks: the reacting one; the earlier steps: 2 × HX)", "what_changes": "the halogen X", "here": "Br"}], "method": {"slab": "The slab was cut from the bulk crystal, with 3 bilayers and an H-capped back. The lowest bilayer and its H are held. For this record DFT relaxed all but the 27 held atoms of the slab's 76 (Ge₅₄H₁₉Br₃), in a periodic cell of 12.00 by 12.00 Å at 120° (1.25 nm²) that is 27.5 Å high.", "dft": "Plane-wave PAW DFT, with a cutoff of 510 eV (around which the plane waves fade out), a 2×2 mesh of k-points shifted from Γ by 0.5 and 0.5 of a step, Gaussian smearing of 0.01 eV and a dipole correction. Each gas is one molecule in a box, at the same cutoff. Structures were converged on r²SCAN+rVV10's own forces, to 0.03 eV/Å unless a doubt says otherwise, by our optimiser, in which a learned potential only chooses the next point. Each energy is then a single point with a search for lower electronic states, magnetic ones included. The values in HSE06-D3(BJ), rev-vdW-DF2 and RPBE are such single points on r²SCAN+rVV10's structures, and not those methods' own minima or saddles. RPBE has no dispersion term, so can put a state that dispersion binds, as it does a large adsorbed molecule, far too high.", "search": "Paths were searched with the potential PET-MAD (PET-MAD-S 1.6, learned from r²SCAN without spin), with D3(BJ) added. From 1 choice of reacting atoms it relaxed 123 poses with the bonds half made, tried to climb from 8 of them to saddles, and drove the bonds from 26 other starts, and found 4 paths, repeats included. The lowest paths, if any, were then tried in DFT. Each saddle has a negative curvature in DFT, and was followed down on both sides. A lower path, or another reaction altogether, may exist. Any barrier between the gas and the path's start wasn't searched for in DFT. Beside those counts, a second search from 21 new starts, with another learned potential, offered DFT no further path. Paths that begin after some other reaction were refused. That was so for 1 of the first search's tries, so another reaction may come first. The lowest product was also sought by a second search, from new starts. DFT's best path from those searches strayed from the named mechanism, with its top at +0.09 eV from the reactants apart in r²SCAN+rVV10. In a further try DFT led the etchant to the bond along 5 open lines, which PET-MAD had helped to choose. On a line, one of the etchant's atoms was held near points 0.2 Å apart while the rest relaxed roughly, and was then let go. Saddles were sought freely from the humps of any line that ended as asked. Of 5 starts, 3 gave the step's new bonds with no other change, and 2 took the etchant to another atom or bond. The path that is given came from that try.", "clusters": "A value “on a cluster” is the slab's in HSE06-D3(BJ), plus the named method's less HSE06-D3(BJ)'s on H9Br4Ge5, which is cut from each structure around the reacting atoms, with H on its 7 cut bonds. A gas is its own cluster. Those runs are the DFT code's, all-electron and scalar-relativistic, with the functionals in x2c-TZVPPall with added diffuse functions, and with no counterpoise correction. Whatever the cluster leaves out, such as most of a molecule's binding by dispersion, stays the hybrid's.", "zero_point_terms": "They are harmonic, from the vibrations of 11 atoms at and around the reacting bonds, with all the others held.", "warnings": "The optimiser's points go through the program's interface for dynamics, which can warn of a trajectory's energy whenever the search jumps to an unrelated structure. A real change of electronic state at a given structure shows against its single point, and is then listed as a doubt."}, "known_errors": ["For five abstractions of H from silanes and germane by H or Br atoms in the gas, whose measured activation energies are 0.03 to 0.22 eV, r²SCAN+rVV10 and HSE06-D3(BJ) gave no barrier, and CCSD(T) on r²SCAN+rVV10's paths was 67% too low, so all missed our mark. The highest step of one atom's removal didn't predict the measured activation energies of eight whole etches of Si and SiO₂, and missed our mark. Three of those, all by halogens or their atoms, had a stage for which no path to a stable product was found, and the other five were off by 0.8 eV on average (about 80%).", "In a random 44 steps with a whole barrier, a harder search from another seed moved that by a mean 0.04 eV (3%), and lowered no highest saddle by over 0.05 eV, but in two it found only a barrier 0.3 or 0.5 eV (5 or 48%) higher. Of eight with a partial or stray path, it lowered one by 1.05 eV (75% of those barriers' mean). Of 11 with no barrier, it gave a saddle in one. ", "Energies are electronic ones, extrapolated to no smearing, with no zero-point, thermal or entropy terms and no spin–orbit coupling. They hold for this slab and coverage, and the slab's size wasn't varied for this case.", "A surface that earlier steps prepared may not be in its lowest form. ", "The earlier steps leave the group in a pit, where its neighbours' new atoms can press on it, and its leaving relieves that strain. ", "A radical's barrier depends on the side from which it comes, and even a harder search can miss the best side. "], "doubts": ["Semilocal DFT spreads an unpaired electron too widely, which usually lowers a radical's barriers, and can remove them.", "Spin–orbit coupling is left out. It lowers a free halogen atom more than a bound one, so energies from the gas are too low, slightly for Cl and most for I.", "Some of these results are doubtful; see the notes after them."], "reacting_bonds": {"mechanism_searched": "The radical binds to the reacting Ge atom, and the bond parts. An attack on the bond's other atom is another step.", "site_and_mechanism": "directly", "bonds_to_form": ["Ge46–Br77"], "bonds_to_break": ["Ge46–Ge37"]}, "outcome": "One saddle was found on the path. A free etchant may well be drawn to another atom first.", "values": [{"quantity": "barrier", "definition": "The energy of the saddle less that of the path's start.", "eV": {"r²SCAN+rVV10": 0.48, "HSE06-D3(BJ)": 0.69, "rev-vdW-DF2": 0.33, "RPBE": 0.49, "ωB97M-V on a cluster": null}, "agreement": "The slab's 3 methods with dispersion span 0.36 eV, or 75% of r²SCAN+rVV10's value.", "zero_point_term_to_add_eV": {"r²SCAN+rVV10": 0.0}}, {"quantity": "saddle's energy from the gas", "definition": "The energy of the saddle less that of the reactants apart. It's negative where the saddle lies below the gas's level.", "eV": {"r²SCAN+rVV10": 0.08, "HSE06-D3(BJ)": 0.34, "rev-vdW-DF2": -0.14, "RPBE": 0.28, "ωB97M-V on a cluster": null}, "agreement": "The slab's 3 methods with dispersion disagree on the sign, and span 0.48 eV. RPBE, without dispersion, has the same sign as r²SCAN+rVV10.", "zero_point_term_to_add_eV": {"r²SCAN+rVV10": 0.01}}, {"quantity": "reverse barrier", "definition": "The energy of the saddle less that of the path's end.", "eV": {"r²SCAN+rVV10": 1.99, "HSE06-D3(BJ)": 2.16, "rev-vdW-DF2": 1.71, "RPBE": 2.29, "ωB97M-V on a cluster": null}, "agreement": "The slab's 3 methods with dispersion span 0.45 eV, or 23% of r²SCAN+rVV10's value.", "zero_point_term_to_add_eV": {"r²SCAN+rVV10": -0.01}}, {"quantity": "largest rise", "definition": "Each method's own largest rise from one state to a later one, between the reactants and the products, among the states that it calculated. In r²SCAN+rVV10 it's from the path's start to the saddle.", "eV": {"r²SCAN+rVV10": 0.48, "HSE06-D3(BJ)": 0.69, "rev-vdW-DF2": 0.4, "RPBE": 0.49, "ωB97M-V on a cluster": null}, "agreement": "The slab's 3 methods with dispersion span 0.29 eV, or 60% of r²SCAN+rVV10's value.", "zero_point_term_to_add_eV": {"r²SCAN+rVV10": 0.0}}, {"quantity": "adsorption energy", "definition": "The energy of the path's start less that of the reactants apart. It's negative where the gas binds, before it reacts. Only places near the reacting sites were searched.", "eV": {"r²SCAN+rVV10": -0.4, "HSE06-D3(BJ)": -0.35, "rev-vdW-DF2": -0.46, "RPBE": -0.22, "ωB97M-V on a cluster": -0.22}, "agreement": "The slab's 3 methods with dispersion agree on the sign, and span 0.11 eV, or 28% of r²SCAN+rVV10's value. RPBE, without dispersion, has the same sign as r²SCAN+rVV10.", "zero_point_term_to_add_eV": {"r²SCAN+rVV10": 0.01}}, {"quantity": "reaction energy", "definition": "The energy of the products apart less that of the reactants apart. It's negative where the step releases energy. The surface after was relaxed from this path's end, and may not be in its lowest form.", "eV": {"r²SCAN+rVV10": -1.49, "HSE06-D3(BJ)": -1.18, "rev-vdW-DF2": -1.44, "RPBE": -2.33, "ωB97M-V on a cluster": null}, "agreement": "The slab's 3 methods with dispersion agree on the sign, and span 0.31 eV, or 21% of r²SCAN+rVV10's value. RPBE, without dispersion, has the same sign as r²SCAN+rVV10.", "zero_point_term_to_add_eV": {"r²SCAN+rVV10": 0.0}}, {"quantity": "reaction energy before anything leaves", "definition": "The energy of the path's end less that of the reactants apart.", "eV": {"r²SCAN+rVV10": -1.91, "HSE06-D3(BJ)": -1.83, "rev-vdW-DF2": -1.84, "RPBE": -2.01, "ωB97M-V on a cluster": null}, "agreement": "The slab's 3 methods with dispersion agree on the sign, and span 0.08 eV, or 4% of r²SCAN+rVV10's value. RPBE, without dispersion, has the same sign as r²SCAN+rVV10.", "zero_point_term_to_add_eV": {"r²SCAN+rVV10": 0.02}}, {"quantity": "desorption energy of what leaves", "definition": "The energy of the products apart less that of the path's end. It includes the surface's relaxation afterwards, and no barrier to it was searched for.", "eV": {"r²SCAN+rVV10": 0.43, "HSE06-D3(BJ)": 0.65, "rev-vdW-DF2": 0.4, "RPBE": -0.32, "ωB97M-V on a cluster": null}, "agreement": "The slab's 3 methods with dispersion agree on the sign, and span 0.25 eV, or 58% of r²SCAN+rVV10's value. RPBE, without dispersion, has the opposite sign to r²SCAN+rVV10.", "zero_point_term_to_add_eV": {"r²SCAN+rVV10": -0.01}}], "notes": ["A separate search over sites and conformers found no product of this equation alone that lies more than 0.05 eV below this path's.", "HSE06-D3(BJ)'s values, and those on a cluster that build on them, are less sure, since the program warned of the saddle (gap may close).", "rev-vdW-DF2's values are less sure, since the program warned of the path's end and the surface after the step (changed spin).", "ωB97M-V on a cluster gave no energy for the saddle, the path's end and the surface after the step. A closed shell or a doublet on the cluster can't stand for the slab's spin."], "states": {"about": "All of these are r²SCAN+rVV10's, unless a key names another method. An atom's number is its place in the cell, and a bonded neighbour is any atom within about 1.3 times the sum of the covalent radii, which at a saddle can be a mere contact. Energies count from the surface before the step, with any arriving gas far away. An imaginary wavenumber is from DFT's curvature along a direction that the optimiser's model gave, so its size is a lower limit. Stiff vibrations are the harmonic ones above 1300 cm⁻¹, of the atoms around the reacting bonds alone. Bader's charges are left out where their basins were doubtful, and on a slab with covalent bonds between like atoms, where their signs can mislead. Löwdin's are on another scale, and are too positive by the electrons that their orbitals miss, as their mean shows. Atoms' moments are Hirshfeld's. A slab's gap and edges are those of the whole thin slab at its k-points, surface states and underside included, so they aren't the material's own. Those points omit Γ, so they can overstate even the slab's gap, and serve only to compare states. Where a molecule has no bound empty level, its LUMO is a state of its box. The dipole is the whole cell's, and is positive where its positive end is on top.", "in_order": [{"state": "the surface before the step", "is": "a minimum", "lengths_Å": {"Ge46–Ge37": 2.59}, "stiff_vibrations_per_cm": [2086, 2092], "bonded_neighbours_Å": {"Ge37": "Ge47 2.44, Ge52 2.44, Ge28 2.59, Ge46 2.59", "Ge46": "Br72 2.33, Br75 2.33, Br73 2.35, Ge37 2.59"}, "loewdin_charges_e": {"Ge37": 0.04, "Ge46": 0.53, "mean of all atoms": 0.03}, "gap_eV": {"r²SCAN+rVV10": 0.93, "HSE06-D3(BJ)": 1.34}, "band_edges_from_the_vacuum_eV": {"r²SCAN+rVV10": {"highest_filled": -5.38, "lowest_empty": -4.45}, "HSE06-D3(BJ)": {"highest_filled": -5.57, "lowest_empty": -4.23}}, "dipole_e_Å": -0.45}, {"state": "the arriving gas", "is": "an atom of Br", "bonded_neighbours_Å": {"Br77": "none"}, "loewdin_charges_e": {"Br77": 0.01, "mean of all atoms": 0.01}, "moments_muB": {"molecule": 1.0, "Br77": 1.0}}, {"state": "the path's start", "is": "a minimum", "energy_eV": -0.4, "lengths_Å": {"Ge46–Br77": 4.12, "Ge46–Ge37": 2.6}, "stiff_vibrations_per_cm": [2089, 2092], "bonded_neighbours_Å": {"Ge37": "Ge47 2.44, Ge52 2.45, Ge28 2.58, Ge46 2.60", "Ge46": "Br72 2.32, Br73 2.34, Br75 2.37, Ge37 2.60", "Br77": "none"}, "loewdin_charges_e": {"Ge37": 0.04, "Ge46": 0.51, "Br77": -0.21, "mean of all atoms": 0.03}, "moments_muB": {"cell": 1.0, "Br77": 0.73, "Br75": 0.21}, "gap_eV": {"r²SCAN+rVV10": 0.36, "HSE06-D3(BJ)": 0.85}, "dipole_e_Å": -0.9}, {"state": "the saddle", "is": "a saddle", "energy_eV": 0.08, "lengths_Å": {"Ge46–Br77": 3.02, "Ge46–Ge37": 2.64}, "angles_deg": {"Ge37–Ge46–Br77": 169}, "imaginary_wavenumber_per_cm": 132, "stiff_vibrations_per_cm": [2096, 2099], "bonded_neighbours_Å": {"Ge37": "Ge47 2.45, Ge52 2.45, Ge46 2.64, Ge28 2.65", "Ge46": "Br72 2.32, Br75 2.34, Br73 2.36, Ge37 2.64", "Br77": "none"}, "loewdin_charges_e": {"Ge37": 0.01, "Ge46": 0.57, "Br77": -0.32, "mean of all atoms": 0.03}, "moments_muB": {"cell": 0.57, "Br77": 0.44}, "gap_eV": {"r²SCAN+rVV10": 0.0, "HSE06-D3(BJ)": 0.03}, "dipole_e_Å": -1.16}, {"state": "the path's end", "is": "a minimum", "energy_eV": -1.91, "lengths_Å": {"Ge46–Br77": 2.28, "Ge46–Ge37": 4.89}, "stiff_vibrations_per_cm": [2063, 2065], "bonded_neighbours_Å": {"Ge37": "Ge52 2.43, Ge47 2.43, Ge28 2.45", "Ge46": "Br77 2.28, Br73 2.28, Br75 2.28, Br72 2.28", "Br77": "Ge46 2.28"}, "loewdin_charges_e": {"Ge37": 0.01, "Ge46": 0.77, "Br77": -0.13, "mean of all atoms": 0.03}, "moments_muB": {"cell": 1.0, "Ge37": 0.47}, "gap_eV": {"r²SCAN+rVV10": 0.55, "HSE06-D3(BJ)": 0.9}, "dipole_e_Å": 0.0}, {"state": "the surface after the step", "is": "a minimum", "stiff_vibrations_per_cm": [2037, 2041], "bonded_neighbours_Å": {"Ge37": "Ge47 2.43, Ge52 2.43, Ge28 2.44"}, "loewdin_charges_e": {"Ge37": 0.01, "mean of all atoms": 0.03}, "moments_muB": {"cell": 1.0, "Ge37": 0.48}, "gap_eV": {"r²SCAN+rVV10": 0.58, "HSE06-D3(BJ)": 0.93}, "band_edges_from_the_vacuum_eV": {"r²SCAN+rVV10": {"highest_filled": -4.7, "lowest_empty": -4.12}, "HSE06-D3(BJ)": {"highest_filled": -4.87, "lowest_empty": -3.94}}, "dipole_e_Å": 0.01}, {"state": "the leaving gas", "is": "a molecule of GeBr₄", "lengths_Å": {"Ge46–Br77": 2.28}, "bonded_neighbours_Å": {"Ge46": "Br73 2.28, Br72 2.28, Br77 2.28, Br75 2.28", "Br77": "Ge46 2.28"}, "loewdin_charges_e": {"Ge46": 0.79, "Br77": -0.13, "mean of all atoms": 0.05}, "homo_lumo_gap_eV": {"r²SCAN+rVV10": 4.02, "HSE06-D3(BJ)": 4.9}}]}, "structures": {"about": "Positions in Å of the reacting groups and the atoms that hold them, with the vacuum along +z. The minima and saddles are r²SCAN+rVV10's. The slab is periodic in its plane, so two bonded atoms may be printed a cell apart.", "the path's start": "Ge28 2.07 8.04 11.77; Ge37 1.82 8.19 14.34; Ge46 2.80 7.61 16.68; Ge47 1.94 10.57 14.87; Ge52 -0.18 6.88 14.87; Br72 3.08 5.47 17.51; Br73 1.17 8.53 18.08; Br75 4.75 8.65 17.53; Br77 4.66 7.97 20.34", "the saddle": "Ge28 2.06 8.05 11.88; Ge37 1.87 8.16 14.51; Ge46 2.60 7.73 17.01; Ge47 1.95 10.58 14.88; Ge52 -0.18 6.87 14.88; Br72 2.58 5.45 17.40; Br73 0.68 8.85 17.78; Br75 4.64 8.83 17.35; Br77 3.17 7.73 19.98", "the path's end": "Ge28 2.02 8.07 11.65; Ge37 2.02 8.07 14.10; Ge46 2.85 7.60 18.90; Ge47 2.02 10.39 14.85; Ge52 0.01 6.91 14.84; Br72 2.61 5.60 17.81; Br73 0.87 8.74 18.85; Br75 4.46 8.81 17.83; Br77 3.46 7.24 21.06"}, "notes_on_the_results": {"doubts": ["One of the potential's lowest adsorbed complexes reacted as DFT relaxed it, by this step or another, so there may be a way with no barrier.", "In the saddle the total moment doesn't fit the number of electrons, since levels are partly filled over the k-points. That is no true spin state of one reacting site.", "The program warned of the electronic state or energy of the path's end (changed spin)."]}, "run_times": ["r²SCAN+rVV10 relaxation, with the learned potential PET-MAD choosing the steps, 21 runs (72 to 77 atoms): 45 to 4,233 s each on 16 vCPUs (AMD EPYC, AMD EPYC 9755, Intel Xeon, Intel Xeon 6975P-C).", "r²SCAN+rVV10 single point, with a search for lower electronic states, 27 runs (72 to 77 atoms): 125 to 599 s each on 16 vCPUs (AMD EPYC, AMD EPYC 9755, Intel Xeon, Intel Xeon 6975P-C).", "search for the lowest product with the learned potential PET-MAD and D3(BJ), 3 runs (74 to 77 atoms): 126 to 159 s each on 16 vCPUs (AMD EPYC).", "r²SCAN+rVV10 relaxation of a molecule in the DFT code, with the learned potential PET-MAD choosing the steps, 6 runs (1 to 5 atoms): 11 to 67 s each on 8 vCPUs (AMD EPYC, AMD EPYC 9755, Intel Xeon).", "r²SCAN+rVV10 single point of a molecule in the DFT code, with a search for lower electronic states, 6 runs (1 to 5 atoms): 13 to 76 s each on 8 vCPUs (AMD EPYC, AMD EPYC 9755, Intel Xeon).", "relaxations with the learned potential PET-MAD and D3(BJ) (76 atoms): 110 s on 8 vCPUs (AMD EPYC).", "search for the step's paths with the learned potential PET-MAD and D3(BJ), 2 runs (77 atoms): 4,987 to 5,100 s each on 16 vCPUs (AMD EPYC, Intel Xeon).", "starts for a second search with the learned potential PET-MAD and D3(BJ), 2 runs (77 atoms): 106 to 150 s each on 8 vCPUs (AMD EPYC).", "searches for saddles and their ends with a learned potential, and not DFT, 2 runs (77 atoms): 28 to 95 s each on one shared H100.", "r²SCAN+rVV10 search for saddles and their ends in the DFT code, with the learned potential PET-MAD choosing the steps, 2 runs (77 atoms): 2,840 to 6,581 s each on 16 vCPUs (AMD EPYC, Intel Xeon).", "first guesses at the step's saddles with the learned potential PET-MAD and D3(BJ) (77 atoms): 181 s on 16 vCPUs (AMD EPYC).", "relaxations with a learned potential, and not DFT (72 atoms): 2 s on one shared H100.", "checks of the proposed structures with the learned potential PET-MAD and D3(BJ) (77 atoms): 32 s on 8 vCPUs (AMD EPYC).", "rev-vdW-DF2 single point of a molecule in the DFT code, with a search for lower electronic states, 2 runs (1 to 5 atoms): 54 to 55 s each on 8 vCPUs (AMD EPYC, Intel Xeon).", "RPBE single point of a molecule in the DFT code, with a search for lower electronic states, 2 runs (1 to 5 atoms): 26 to 29 s each on 8 vCPUs (AMD EPYC, Intel Xeon).", "HSE06-D3(BJ) single point of a molecule in the DFT code, with a search for lower electronic states, 2 runs (1 to 5 atoms): 24 to 79 s each on 8 vCPUs (AMD EPYC, Intel Xeon).", "rev-vdW-DF2 single point, with a search for lower electronic states, 3 runs (72 to 76 atoms): 112 to 225 s each on 16 vCPUs (AMD EPYC, Intel Xeon, Intel Xeon 6975P-C).", "RPBE single point, with a search for lower electronic states, 3 runs (72 to 76 atoms): 99 to 193 s each on 16 vCPUs (AMD EPYC, AMD EPYC 9755, Intel Xeon 6975P-C).", "HSE06-D3(BJ) single point, with a search for lower electronic states, 3 runs (72 to 76 atoms): 22 to 24 s each on one H100.", "rev-vdW-DF2 single points on 4 structures in the DFT code, with a search for lower electronic states, 2 runs (77 atoms): 886 to 905 s each on 16 vCPUs (AMD EPYC, AMD EPYC 9755).", "RPBE single points on 4 structures in the DFT code, with a search for lower electronic states, 2 runs (77 atoms): 934 to 1,439 s each on 16 vCPUs (AMD EPYC 9755, Intel Xeon).", "HSE06-D3(BJ) single points on 4 structures in the DFT code, with a search for lower electronic states, 2 runs (77 atoms): 103 to 107 s each on one H100.", "r²SCAN+rVV10 force constants by finite differences in the DFT code, 11 runs (72 to 77 atoms): 714 to 7,597 s each on 16 vCPUs (AMD EPYC, AMD EPYC 9755, Intel Xeon, Intel Xeon 6975P-C).", "r²SCAN+rVV10 force constants by finite differences in the DFT code, 2 runs (1 to 5 atoms): 67 to 158 s each on 8 vCPUs (AMD EPYC, Intel Xeon).", "single points on a second search's paths with the learned potential PET-MAD and D3(BJ) (77 atoms): 72 s on 4 vCPUs (AMD EPYC).", "search for open lines to the bond with the learned potential PET-MAD and D3(BJ) (77 atoms): 387 s on 16 vCPUs (AMD EPYC).", "r²SCAN+rVV10 search for a direct attack in the DFT code, with the learned potential PET-MAD choosing the steps, 5 runs (77 atoms): 3,290 to 10,082 s each on 16 vCPUs (Intel Xeon 6975P-C).", "single points of a molecule or a capped cluster in HSE06-D3(BJ), ωB97M-V, r²SCAN+rVV10, in a triple-zeta basis, in the DFT code, 4 runs (1 to 18 atoms): 3 to 130 s each on 8 vCPUs (AMD EPYC, AMD EPYC 9755)."]}